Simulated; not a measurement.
{"formula": "Ag2Pt2O7", "space_group": "Fd-3m", "property": "magnetic moments under pressure", "method": {"name": "r²SCAN, from cells of slightly less and more volume with the shape and atoms relaxed, at 0 K", "program": "dft", "known_error": "In our tests of r²SCAN on three strongly magnetic metals, the net moment's fall with pressure was within 12% of the measured one in two of them, but three times too small in YFe₂, and in 29 crystals whose d ln m/d ln V was 1 or more, another meta-GGA found no magnetic order in half, and typically differed by a factor of two in the rest."}, "notes": ["The values leave out spin–orbit coupling.", "The remaining notes are on the crystal's structure and ground state.", "Without a U, r²SCAN can turn an insulating oxide or halide with moments into a metal.", "r²SCAN can give a metal moments that are too large, or that the real one lacks, and can choose the wrong order."], "structure": {"origin_choice": 2, "cell": {"a": 10.053}, "sites": [["Ag", "16c", 0, 0, 0], ["Pt", "16d", 0.5, 0.5, 0.5], ["O", "8a", 0.125, 0.125, 0.125], ["O", "48f", 0.4179, 0.125, 0.125]], "relaxed_in": "r²SCAN", "starting_structure": "a calculated one from the Alexandria database"}, "values": {"log_moment_slope_with_log_volume": 1.62, "hydrostatic_bulk_modulus_GPa": 183}, "ground_state": {"method": "r²SCAN", "program": "dft", "energy_above_hull_meV_per_atom": 12, "magnetic_order": "ferromagnetic"}, "notes_on_the_results": {"notes": ["With 2% less and more volume (steps of 0.02 in ln V), and the shape and atoms relaxed, in the same magnetic order, the pressure changes by +3.83 and −3.47 GPa, which is a bulk modulus of 183 GPa.", "The integral of the spin density's size, which is 0.12 μB per atom, changes by −3.39% when squeezed and by +3.09% when stretched, so d ln m/d ln V is 1.62. The net moment changes by −0.013 and +0.006 μB per formula unit."]}, "run_times": {"this_property": ["r²SCAN relaxation in a fixed cell, 3 runs (22 atoms, 7×7×7 k-mesh, spin-polarised, 3 steps): 17 to 21 s each on 16 vCPUs (AMD EPYC), summing to 57 s."]}}